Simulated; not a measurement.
{"formula": "CrVS3", "space_group": "P2_1/m", "property": "effective masses", "method": {"name": "r²SCAN without spin–orbit coupling or phonons, as the bare bands' conductivity masses, averaged over each edge's carriers at 300 K", "program": "The DFT code and BoltzTraP2 26.3.1", "known_error": "We have no test on magnets or on bands as narrow as its holes', whose masses depend strongly on the functional, and whose real carriers often hop as small polarons."}, "notes": ["A carrier's mass is the harmonic mean over directions.", "The distance to the next band is the least at one k-point, among the states within 0.1 eV of the edge.", "The moments are held in their order, which a real crystal may have lost at 300 K. Another order, even of nearly the same energy, can halve or double a heavy mass.", "The remaining notes are on the crystal's structure and ground state.", "r²SCAN can choose the wrong magnetic order, or give one to a crystal that really has none."], "caution": "Some of these results are doubtful; see the notes after them.", "values": {"electron_mass_mₑ": 1.3, "electron_masses_by_direction_mₑ": {"at 4° from c": 0.88, "along b": 1.1, "at 4° from the normal to the bc plane": 3.5}, "electron_density_of_states_mass_mₑ": 1.3, "effective_density_of_conduction_states_at_300_K_per_cm3": 3.7e+19, "distance_to_the_next_conduction_band_of_its_spin_eV": 0.03, "hole_mass_mₑ": 3.9, "hole_masses_by_direction_mₑ": {"along b": 2.2, "at 24° from c": 4.2, "at 24° from the normal to the bc plane": 12}, "hole_density_of_states_mass_mₑ": 5.1, "effective_density_of_valence_states_at_300_K_per_cm3": 2.9e+20, "distance_to_the_next_valence_band_of_its_spin_eV": 0.39}, "structure": {"cell": {"a": 6.064, "b": 3.474, "c": 8.559, "beta": 104.83}, "sites": [["Cr", "2e", 0.2362, 0.25, 0.4884], ["V", "2e", 0.3805, 0.25, 0.8586], ["S", "2e", 0.5352, 0.25, 0.3413], ["S", "2e", 0.7523, 0.25, 1.0028], ["S", "2e", 0.9859, 0.25, 0.6616]], "relaxed_in": "r²SCAN", "starting_structure": "a calculated one from the Alexandria database"}, "ground_state": {"method": "r²SCAN", "program": "dft", "energy_above_hull_meV_per_atom": 11, "magnetic_order": "antiferromagnetic"}, "notes_on_the_results": {"notes": ["The gap of these bands, 0.43 eV, is well under HSE06's, 1.11, but HSE06 can overstate the gaps of such compounds, so either may be the nearer.", "The real crystal may be a metal, without these band edges.", "The magnetic cell is twice as large as the crystal's primitive cell. That folds the bands, so the next band can be the same one, brought from another wavevector.", "The remaining notes are on the crystal's structure and ground state.", "Without a U, the gap in r²SCAN of a compound with moments on an open d shell can be several times too narrow."]}, "run_times": {"this_property": ["r²SCAN single point with band energies, 7 runs (20 atoms, 120 k-points, spin-polarised): from 13 s (bands at 1 k-point) to 70 s (bands at 320 k-points) on 16 vCPUs, summing to 4.7 min.", "BoltzTraP2, band interpolation and Boltzmann transport (20 atoms, 12 bands, 587 irreducible k-points): 21 s on 4 vCPUs (AMD EPYC).", "Together these used 77 vCPU-minutes."]}}